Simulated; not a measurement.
{"formula": "GaGeBr5", "space_group": "Cc", "property": "relaxed structure and formation energy", "method": {"name": "r²SCAN+rVV10", "program": "dft"}, "notes": ["The hull is built from a list of measured and predicted phases of these elements, in the same method. Most of those were relaxed by a learned potential and then loosely by DFT, which in a few left the potential's cell as it was.", "A label such as Br1 counts that element's sites, in the structure's order.", "Our list of phases has no other structure of this formula, so none was compared.", "The gap of a halide in r²SCAN+rVV10 is typically 25 to 35% too narrow, by our tests."], "caution": "Some of these results are doubtful; see the notes after them.", "values": {"formation_energy_eV_per_atom": -0.724, "energy_above_hull_meV_per_atom": 49, "cohesive_energy_eV_per_atom": 2.8, "band_gap_eV": 2.62, "gap_is_direct": false, "least_direct_gap_eV": 2.64, "density_g_per_cm3": 3.89, "volume_Å3_per_atom": 33.08, "magnetic_order": "none", "dimensions_of_bonding": 3, "is_polar": true, "nearest_neighbours_Å": {"Ga–Br": 2.3, "Ge–Br": 2.35}, "neighbours": {"Ga": "4 Br at 2.30 to 2.39 Å [GaBr₄ tetrahedron, angles 102 to 117°]", "Ge": "4 Br (1 at 2.35 and 3 at 2.70 to 2.93 Å) [GeBr₄, with angles of 90 to 169°; 1 more Br at 3.32 Å]", "Br1": "1 Ge at 2.35 Å", "Br2, Br3 and Br5": "1 Ga at 2.33 to 2.39 Å and 1 Ge at 2.70 to 2.93 Å (Ga–Br–Ge 115 to 129°)", "Br4": "1 Ga at 2.30 Å"}, "lowest_mixture_of_other_formulas": [{"formula": "Ga2GeBr8", "space_group": "C2/c", "share_of_atoms": 0.786, "formation_energy_eV_per_atom": -0.83, "structure_is_from": "Alexandria"}, {"formula": "GeBr2", "space_group": "P2_1/c", "share_of_atoms": 0.214, "formation_energy_eV_per_atom": -0.563, "structure_is_from": "the Materials Project"}], "energy_above_that_mixture_meV_per_atom": 49}, "structure": {"cell": {"a": 11.127, "b": 9.161, "c": 10.185, "beta": 116.86}, "sites": [["Ga", "4a", 0, 0.1883, 0], ["Ge", "4a", 0.256, 0.2055, 0.7312], ["Br", "4a", 0.0877, 0.2989, 0.5099], ["Br", "4a", 0.134, 0.3121, 0.9145], ["Br", "4a", 0.1456, 0.0603, 0.2191], ["Br", "4a", 0.3339, 0.4464, 0.3181], ["Br", "4a", 0.4212, 0.1178, 0.5965]], "relaxed_in": "r²SCAN+rVV10", "before_relaxation": {"source": "a calculated one from the Alexandria database", "space_group": "Cc", "cell": {"a": 10.952, "b": 10.199, "c": 10.908, "beta": 118.33}, "sites": [["Ga", "4a", 0, 0.1472, 0], ["Ge", "4a", 0.2332, 0.2494, 0.7247], ["Br", "4a", 0.0378, 0.3399, 0.5281], ["Br", "4a", 0.1296, 0.2857, 0.9298], ["Br", "4a", 0.1608, 0.0206, 0.1954], ["Br", "4a", 0.3252, 0.4658, 0.3105], ["Br", "4a", 0.4007, 0.1967, 0.5919]]}}, "notes_on_the_results": {"notes": ["DFT reaches this structure both by itself and after a learned potential has taken the relaxation's first steps. No distortion of lower symmetry was looked for, except any that an order of spins or orbitals brings, so the crystal may be unstable against one.", "The crystal's relaxation moved far from the starting structure.", "Through its 4 Br, Ga shares corners with 3 Ge. Through its 4 Br, Ge shares corners with 3 Ga.", "The formation energy is relative to α-Ga, diamond Ge and solid Br₂.", "No moments survive from a start with parallel spins.", "The band gap is indirect, from Γ to a point near k = (0.17, 0.04, 0.19). At their nearest, the two edges' k-points lie 0.21 Å⁻¹ apart. The least direct gap lies at Γ. Here k is in the reciprocal axes of the conventional cell."], "on_the_method": {"known_error": "On compounds with a large volume per atom in our tests, it missed measured formation enthalpies by 0.06 eV per atom and volumes by 1.7% on average. Its competing phases and elements may have used any of our builds. Put on one zero, their energies agreed within 0.13 meV per atom in nine of ten, but about one magnetic run in fifty ended in another state."}}, "run_times": {"relaxation_and_ground_state": ["The learned potential PET-MAD, first guess at the structure, which DFT may not use (14 atoms): 12 s on 4 vCPUs (AMD EPYC).", "r²SCAN+rVV10 single point, 2 runs (14 atoms, 18 k-points, spin-polarised): 42 to 44 s each on 4 vCPUs (Intel Xeon).", "r²SCAN+rVV10 relaxation, 4 runs (14 atoms): from 8 s (16 k-points, 2 steps) to 28 s (98 k-points, 2 steps) on 16 vCPUs (Intel Xeon), summing to 76 s.", "r²SCAN+rVV10 single point with band energies, 3 runs (14 atoms, 30 k-points): from 11 s (bands at 22 k-points) to 21 s (bands at 42 k-points) on 16 vCPUs (Intel Xeon), summing to 43 s.", "Together these used 38 vCPU-minutes."]}}